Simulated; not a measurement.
{"formula": "B2O3", "space_group": "Cmc2_1", "property": "point defect", "of": {"defect": "S on O's site", "site": ["O", "4a", 0, 0.2453, 0.9325]}, "method": {"name": "HSE06 supercell at one k-point, with the atoms held where r²SCAN left them after a search in PBEsol, and corrected for its size", "program": "VASP 6.6.1, with our DFT code for the band gap and the permittivities, and pydefect 0.10.1 for the correction"}, "notes": ["An electron that might trap itself beside it wasn't sought. Only the nearest neighbours are listed, so longer bonds may be left out.", "The remaining notes are on the crystal's structure and ground state.", "The measured crystal that matches it was made under high pressure, and may be only metastable at normal pressure.", "A real form can lie above another if it is made at high pressure or temperature. DFT can also misrank two forms, as r²SCAN puts rutile above anatase, and hcp Co above bcc.", "The gap in r²SCAN is typically 20 to 30% too narrow, by our tests."], "caution": "Some of these results are doubtful; see the notes after them.", "structure": {"cell": {"a": 7.809, "b": 4.617, "c": 4.132}, "sites": [["B", "8b", 0.1651, 0.1591, 0], ["O", "4a", 0, 0.2453, 0.9325], ["O", "8b", 0.2091, 0.1304, 0.3505]], "relaxed_in": "r²SCAN", "starting_structure": "a measured one from the Crystallography Open Database"}, "values": {"host_band_gap_eV": 10.64, "stable_charges": [1, 0, -2, -4], "further_charges_may_be_stable": true, "transition_levels": [{"charges": "+1/0", "above_valence_band_eV": 2.2, "below_conduction_band_eV": 8.44}, {"charges": "0/-2", "above_valence_band_eV": 7.52, "below_conduction_band_eV": 3.11}, {"charges": "-2/-4", "above_valence_band_eV": 8.39, "below_conduction_band_eV": 2.25}]}, "ground_state": {"method": "r²SCAN", "program": "our DFT code", "energy_above_hull_meV_per_atom": 11, "magnetic_order": "none"}, "notes_on_the_results": {"notes": ["Charges from +2 to −4 were calculated, in a supercell of 120 atoms whose images lie 10.0 Å apart. There, at one mean-value k-point, away from Γ, VASP relaxed 25 defect structures with PBEsol, and then, with r²SCAN, the best at each charge that the defect held. A relaxation stops, often at its first step in the second functional, once it is predicted to gain under 4 meV more in the first or 8 meV in the second, and that gain is counted. One that runs out of steps may have up to 50 meV left. The size correction (after Kumagai and Oba) uses a static permittivity of 6.1 to 6.3 by axis. Of two sites it is on the one that is lowest at a charge of 0, by 0.75 eV in PBEsol. Its other charges were started only there, and on another site its levels may differ.", "VASP then ran HSE06 on seven of the defect's structures and on the perfect cell, with the atoms held. Those are the states that were stable in r²SCAN or might become so, and the hybrid hasn't tested any other charge. The valence-band top is the perfect cell's highest level, moved by r²SCAN's step from its k-point to the true top, and the gap of 10.6 eV is HSE06's by our DFT code.", "As the Fermi level rises through the gap, the defect's charge goes from +1 to 0, then −2, then −4. (+1/0) lies 2.20 eV above the valence-band top and 8.44 eV below the conduction-band bottom. (0/−2) lies 7.52 eV above the valence-band top and 3.11 eV below the conduction-band bottom. It takes more than one electron at once (negative U), and there the charge −1 lies 0.94 eV higher. (−2/−4) lies 8.39 eV above the valence-band top and 2.25 eV below the conduction-band bottom. It takes more than one electron at once, but there the charge −3 lies 0.07 eV higher, so near that a negative U isn't shown.", "Counting from the valence-band top, the study from r²SCAN's energies, in the same gap, has (+2/+1) at 0.20 eV; (+1/0) at 2.37 eV; (0/−2) at 7.47 eV; (−2/−3) at 8.36 eV; (−3/−4) at 8.47 eV.", "At a charge of 0, it has 2 B at 1.78 Å, where O had 2 B at 1.38 Å, and lies 0.5 Å off the site. At a charge of +1, with one unpaired electron and 73% of the atoms' spin on one S, it has 2 B at 1.87 Å, where O had 2 B at 1.38 Å, and lies 0.5 Å off the site. At a charge of −2, it has 2 B at 1.79 to 1.85 Å, where O had 2 B at 1.38 Å, and lies 0.6 Å off the site, and one O atom has moved 1.1 Å off its site. At a charge of −4, it has 4 B at 1.83 to 1.99 Å, where O had 2 B at 1.38 Å, and lies 0.9 Å off the site, and 2 B atoms have moved 0.8 Å towards the defect's site.", "In the study in r²SCAN, the last electron at a charge of −4 is bound hardly more deeply, if at all, than one that traps itself in the perfect crystal, which gains 2.28 eV with its self-interaction avoided. So it may belong or pass to the host, and that charge may not be stable. HSE06 often makes so wide a gap too narrow, by a few tenths of an eV or, in the widest, by over 2 eV, so levels may lie further from one edge or both than is given, and one just inside the true gap may be missed.", "The remaining notes are on the crystal's structure and ground state.", "The crystal lies 11 meV per atom above another structure of this formula, a measured one (COD 1510796) in space group P3_121."], "on_the_method": {"known_error": "This sort of defect wasn't checked systematically, but donors' levels deeper than 0.1 eV were 0.3 eV from measured ones on average, and anion vacancies' 0.5 eV."}}, "run_times": {"this_property": ["Our DFT code, r²SCAN single point (10 atoms, 120 k-points): 6 s on 4 vCPUs (AMD EPYC).", "Our DFT code, HSE06 single point with band energies (10 atoms, 64 k-points, bands at 4 k-points): 16 s on 16 vCPUs (AMD EPYC).", "Our DFT code, r²SCAN single point with band energies (10 atoms, 7×7×7 k-mesh, bands at 4 k-points): 8 s on 4 vCPUs (AMD EPYC).", "Our DFT code, r²SCAN DFPT Γ-point phonons, permittivity and Born charges with their ground state (10 atoms, 120 k-points, further k-points of its own for the field's response): 11 s on 16 vCPUs (AMD EPYC).", "pydefect, finite-size charge corrections, 32 runs: 2 to 4 s each on 4 vCPUs, summing to 85 s.", "Its runs, timed or not, include those on the perfect crystal, and the semilocal search for the defect's structures."]}}